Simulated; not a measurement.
{"material": "amorphous Si₀.₇Al₀.₃O₁.₃₅N₀.₃₄ on GaN", "family": "amorphous insulators on GaN and silicon carbide", "design": {"channel": "GaN", "host": "Si", "guest": "Al", "share": 0.3, "nitrogen": 0.2}, "what": "one periodic stack of amorphous Si₀.₇Al₀.₃O₁.₃₅N₀.₃₄ and GaN(0001), with two interfaces", "formula": "Al14Ga120H18N138O69Si33", "method": "Quenched from the melt with the learned potential PET-MAD, and partly relaxed in r²SCAN with the channel's inner planes held. The barriers use this stack's line-up, HSE06 edges for the channel, and dielectric-dependent PBE0 edges for the vibrating glass. The channel is two mirrored halves, whose backs are capped with hydrogen and face each other across a gap.", "check_against_measurements": {"summary": "Barriers for holes were compared with 18 photoemission values from three groups, mostly of simple oxides on GaN. A change of insulator within one group's values was 0.63 eV off, against 1.03 eV for predicting no change, but among the metal oxides alone it was hardly better than predicting no change. Barriers for electrons failed the same check (1.6 eV off, no better than no change), and oxynitrides, the interface's own dipole and the other properties are unchecked.", "properties": {"barrier for holes": {"bar": "missed, with an error in a change of 0.63 eV, where 0.5 was allowed and predicting no change gives 1.03", "least_change_taken_as_resolved": "0.65 eV"}}, "failed": {"barrier for electrons": "an error in a change of 1.63 eV, against a bar of 0.50 and 1.60 for predicting no change"}}, "known_limit": "Against 12 measured cases on GaN and SiC, ten of this method's conduction edges were within about 0.8 eV, as often high as low. MgO's was about 3 eV too low, and that of an oxide of Al and Ti 1.5 eV too high. So a change in the barrier for electrons between insulators was no better than predicting none.", "caveats": ["By our own rule, a cell is partly crystallised if its cations' strongest Bragg peak is over half a perfect crystal's. Glassy ones have 0.15 to 0.4 of it, and some lie between.", "The hybrid's gaps of these glasses can miss those of real films by about 2 eV either way. Silica's is 9.9 eV against a measured 8.9 (Afanas'ev and Stesmans, 2000), and MgO's barriers on GaN are 2.3 eV for holes and 0.1 for electrons, against a measured 1.2 and 2.8 (Supardan and colleagues, 2019)."], "against_photoemission": "This very pair wasn't compared. In the check's SiO₂ on GaN, the barrier for holes is within 0.1 eV of the median of 2 series of measurements (whose values span 1.2 eV). Nitrogen moves the valence edge, and this design may miss by another amount.", "quench_ps": 13.8, "partly_crystallised": false, "strongest_bragg_peak_of_the_cations": 0.263, "barriers_ev": {"electrons": 3.607, "holes": 0.505}, "r2scan_gap_at_one_k_point_ev": 1.046, "largest_force_left_ev_angstrom": 0.068, "structure_from_learned_potential": {"lattice_angstrom": [[9.567, 5.524, 0.0], [-9.567, 5.524, 0.0], [0.0, 0.0, 47.488]], "sites_fractional": [["Ga", 0.0058, 0.4981, 0.5902], ["Ga", 0.1822, 0.8373, 0.5925], ["Ga", 0.0147, 0.9979, 0.5916], ["Ga", 0.1613, 0.3208, 0.591], ["Ga", 0.3322, 0.6629, 0.5857], ["Ga", 0.3379, 0.1708, 0.5913], ["Ga", 0.5084, 0.4962, 0.5883], ["Ga", 0.672, 0.8259, 0.5905], ["Ga", 0.5087, 0.9972, 0.5918], ["Ga", 0.6691, 0.3264, 0.5888], ["Ga", 0.8429, 0.6645, 0.5883], ["Ga", 0.8399, 0.1671, 0.5904], ["N", 0.1704, 0.6684, 0.5763], ["N", 0.3452, 0.0061, 0.5786], ["N", 0.1731, 0.1666, 0.5758], ["N", 0.3345, 0.4943, 0.5802], ["N", 0.5031, 0.829, 0.5777], ["N", 0.5052, 0.3321, 0.5752], ["N", 0.6723, 0.6633, 0.5754], ["N", 0.841, 0.9973, 0.5797], ["N", 0.6717, 0.1586, 0.5763], ["N", 0.8375, 0.4944, 0.577], ["N", 0.0129, 0.8318, 0.5776], ["N", 0.0028, 0.3295, 0.576], ["Ga", 0.1655, 0.6673, 0.5354], ["Ga", 0.3349, 0.0014, 0.5369], ["Ga", 0.1677, 0.1667, 0.5357], ["Ga", 0.3328, 0.4976, 0.5359], ["Ga", 0.5014, 0.8345, 0.5357], ["Ga", 0.5001, 0.3322, 0.5352], ["Ga", 0.6675, 0.6664, 0.5351], ["Ga", 0.8353, 0.0004, 0.537], ["Ga", 0.6672, 0.1654, 0.5357], ["Ga", 0.8337, 0.4989, 0.5359], ["Ga", 0.0025, 0.834, 0.5363], ["Ga", 0.9999, 0.3327, 0.5357], ["N", 0.0, 0.5, 0.5227], ["N", 0.1667, 0.8333, 0.5227], ["N", 0.0, 0.0, 0.5227], ["N", 0.1667, 0.3333, 0.5227], ["N", 0.3333, 0.6667, 0.5227], ["N", 0.3333, 0.1667, 0.5227], ["N", 0.5, 0.5, 0.5227], ["N", 0.6667, 0.8333, 0.5227], ["N", 0.5, 0.0, 0.5227], ["N", 0.6667, 0.3333, 0.5227], ["N", 0.8333, 0.6667, 0.5227], ["N", 0.8333, 0.1667, 0.5227], ["Ga", 0.0, 0.5, 0.4815], ["Ga", 0.1667, 0.8333, 0.4815], ["Ga", 0.0, 0.0, 0.4815], ["Ga", 0.1667, 0.3333, 0.4815], ["Ga", 0.3333, 0.6667, 0.4815], ["Ga", 0.3333, 0.1667, 0.4815], ["Ga", 0.5, 0.5, 0.4815], ["Ga", 0.6667, 0.8333, 0.4815], ["Ga", 0.5, 0.0, 0.4815], ["Ga", 0.6667, 0.3333, 0.4815], ["Ga", 0.8333, 0.6667, 0.4815], ["Ga", 0.8333, 0.1667, 0.4815], ["N", 0.1667, 0.6667, 0.468], ["N", 0.3333, 1.0, 0.468], ["N", 0.1667, 0.1667, 0.468], ["N", 0.3333, 0.5, 0.468], ["N", 0.5, 0.8333, 0.468], ["N", 0.5, 0.3333, 0.468], ["N", 0.6667, 0.6667, 0.468], ["N", 0.8333, 1.0, 0.468], ["N", 0.6667, 0.1667, 0.468], ["N", 0.8333, 0.5, 0.468], ["N", 0.0, 0.8333, 0.468], ["N", 1.0, 0.3333, 0.468], ["Ga", 0.1667, 0.6667, 0.4268], ["Ga", 0.3333, 1.0, 0.4268], ["Ga", 0.1667, 0.1667, 0.4268], ["Ga", 0.3333, 0.5, 0.4268], ["Ga", 0.5, 0.8333, 0.4268], ["Ga", 0.5, 0.3333, 0.4268], ["Ga", 0.6667, 0.6667, 0.4268], ["Ga", 0.8333, 1.0, 0.4268], ["Ga", 0.6667, 0.1667, 0.4268], ["Ga", 0.8333, 0.5, 0.4268], ["Ga", 0.0, 0.8333, 0.4268], ["Ga", 1.0, 0.3333, 0.4268], ["N", 0.0, 0.5, 0.4133], ["N", 0.1667, 0.8333, 0.4133], ["N", 0.0, 0.0, 0.4133], ["N", 0.1667, 0.3333, 0.4133], ["N", 0.3333, 0.6667, 0.4133], ["N", 0.3333, 0.1667, 0.4133], ["N", 0.5, 0.5, 0.4133], ["N", 0.6667, 0.8333, 0.4133], ["N", 0.5, 0.0, 0.4133], ["N", 0.6667, 0.3333, 0.4133], ["N", 0.8333, 0.6667, 0.4133], ["N", 0.8333, 0.1667, 0.4133], ["Ga", 0.0, 0.5, 0.3721], ["Ga", 0.1667, 0.8333, 0.3721], ["Ga", 0.0, 0.0, 0.3721], ["Ga", 0.1667, 0.3333, 0.3721], ["Ga", 0.3333, 0.6667, 0.3721], ["Ga", 0.3333, 0.1667, 0.3721], ["Ga", 0.5, 0.5, 0.3721], ["Ga", 0.6667, 0.8333, 0.3721], ["Ga", 0.5, 0.0, 0.3721], ["Ga", 0.6667, 0.3333, 0.3721], ["Ga", 0.8333, 0.6667, 0.3721], ["Ga", 0.8333, 0.1667, 0.3721], ["N", 0.1667, 0.6667, 0.3586], ["N", 0.3333, 1.0, 0.3586], ["N", 0.1667, 0.1667, 0.3586], ["N", 0.3333, 0.5, 0.3586], ["N", 0.5, 0.8333, 0.3586], ["N", 0.5, 0.3333, 0.3586], ["N", 0.6667, 0.6667, 0.3586], ["N", 0.8333, 1.0, 0.3586], ["N", 0.6667, 0.1667, 0.3586], ["N", 0.8333, 0.5, 0.3586], ["N", 0.0, 0.8333, 0.3586], ["N", 1.0, 0.3333, 0.3586], ["H", 0.3333, 1.0, 0.3371], ["H", 0.1667, 0.1667, 0.3371], ["H", 0.3333, 0.5, 0.3371], ["H", 0.5, 0.8333, 0.3371], ["H", 0.6667, 0.6667, 0.3371], ["H", 0.6667, 0.1667, 0.3371], ["H", 0.8333, 0.5, 0.3371], ["H", 0.0, 0.8333, 0.3371], ["H", 1.0, 0.3333, 0.3371], ["Ga", 0.0107, 0.5088, 0.9998], ["Ga", 0.1698, 0.844, 0.0001], ["Ga", 0.9993, 0.0008, 0.0028], ["Ga", 0.1674, 0.3361, 0.9995], ["Ga", 0.3555, 0.6818, 0.0003], ["Ga", 0.3452, 0.1722, 0.9986], ["Ga", 0.5004, 0.4971, 0.9985], ["Ga", 0.6531, 0.8292, 0.999], ["Ga", 0.5069, 0.0127, 0.0006], ["Ga", 0.6773, 0.3468, 0.0012], ["Ga", 0.8386, 0.6747, 0.9989], ["Ga", 0.8318, 0.1729, 0.0022], ["N", 0.1798, 0.6768, 0.011], ["N", 0.338, 0.0061, 0.0136], ["N", 0.1724, 0.17, 0.0123], ["N", 0.3342, 0.5038, 0.0126], ["N", 0.5048, 0.8479, 0.0164], ["N", 0.5075, 0.3398, 0.0143], ["N", 0.6673, 0.669, 0.0118], ["N", 0.8275, 0.0007, 0.0125], ["N", 0.6709, 0.1774, 0.0151], ["N", 0.8462, 0.5136, 0.0141], ["N", 0.0, 0.8366, 0.0152], ["N", 0.002, 0.3389, 0.0135], ["Ga", 0.169, 0.6686, 0.0539], ["Ga", 0.3344, 0.0012, 0.0545], ["Ga", 0.1686, 0.1674, 0.0543], ["Ga", 0.3338, 0.5005, 0.0542], ["Ga", 0.5007, 0.8353, 0.056], ["Ga", 0.5009, 0.3343, 0.0548], ["Ga", 0.667, 0.6667, 0.0538], ["Ga", 0.8313, 0.9992, 0.0546], ["Ga", 0.6665, 0.1676, 0.0555], ["Ga", 0.835, 0.502, 0.0548], ["Ga", 0.9994, 0.8326, 0.0554], ["Ga", 0.0005, 0.3345, 0.0549], ["N", 0.0, 0.5, 0.0682], ["N", 0.1667, 0.8333, 0.0682], ["N", 0.0, 0.0, 0.0682], ["N", 0.1667, 0.3333, 0.0682], ["N", 0.3333, 0.6667, 0.0682], ["N", 0.3333, 0.1667, 0.0682], ["N", 0.5, 0.5, 0.0682], ["N", 0.6667, 0.8333, 0.0682], ["N", 0.5, 0.0, 0.0682], ["N", 0.6667, 0.3333, 0.0682], ["N", 0.8333, 0.6667, 0.0682], ["N", 0.8333, 0.1667, 0.0682], ["Ga", 0.0, 0.5, 0.1094], ["Ga", 0.1667, 0.8333, 0.1094], ["Ga", 0.0, 0.0, 0.1094], ["Ga", 0.1667, 0.3333, 0.1094], ["Ga", 0.3333, 0.6667, 0.1094], ["Ga", 0.3333, 0.1667, 0.1094], ["Ga", 0.5, 0.5, 0.1094], ["Ga", 0.6667, 0.8333, 0.1094], ["Ga", 0.5, 0.0, 0.1094], ["Ga", 0.6667, 0.3333, 0.1094], ["Ga", 0.8333, 0.6667, 0.1094], ["Ga", 0.8333, 0.1667, 0.1094], ["N", 0.1667, 0.6667, 0.1229], ["N", 0.3333, 1.0, 0.1229], ["N", 0.1667, 0.1667, 0.1229], ["N", 0.3333, 0.5, 0.1229], ["N", 0.5, 0.8333, 0.1229], ["N", 0.5, 0.3333, 0.1229], ["N", 0.6667, 0.6667, 0.1229], ["N", 0.8333, 1.0, 0.1229], ["N", 0.6667, 0.1667, 0.1229], ["N", 0.8333, 0.5, 0.1229], ["N", 0.0, 0.8333, 0.1229], ["N", 1.0, 0.3333, 0.1229], ["Ga", 0.1667, 0.6667, 0.1641], ["Ga", 0.3333, 1.0, 0.1641], ["Ga", 0.1667, 0.1667, 0.1641], ["Ga", 0.3333, 0.5, 0.1641], ["Ga", 0.5, 0.8333, 0.1641], ["Ga", 0.5, 0.3333, 0.1641], ["Ga", 0.6667, 0.6667, 0.1641], ["Ga", 0.8333, 1.0, 0.1641], ["Ga", 0.6667, 0.1667, 0.1641], ["Ga", 0.8333, 0.5, 0.1641], ["Ga", 0.0, 0.8333, 0.1641], ["Ga", 1.0, 0.3333, 0.1641], ["N", 0.0, 0.5, 0.1776], ["N", 0.1667, 0.8333, 0.1776], ["N", 0.0, 0.0, 0.1776], ["N", 0.1667, 0.3333, 0.1776], ["N", 0.3333, 0.6667, 0.1776], ["N", 0.3333, 0.1667, 0.1776], ["N", 0.5, 0.5, 0.1776], ["N", 0.6667, 0.8333, 0.1776], ["N", 0.5, 0.0, 0.1776], ["N", 0.6667, 0.3333, 0.1776], ["N", 0.8333, 0.6667, 0.1776], ["N", 0.8333, 0.1667, 0.1776], ["Ga", 0.0, 0.5, 0.2188], ["Ga", 0.1667, 0.8333, 0.2188], ["Ga", 0.0, 0.0, 0.2188], ["Ga", 0.1667, 0.3333, 0.2188], ["Ga", 0.3333, 0.6667, 0.2188], ["Ga", 0.3333, 0.1667, 0.2188], ["Ga", 0.5, 0.5, 0.2188], ["Ga", 0.6667, 0.8333, 0.2188], ["Ga", 0.5, 0.0, 0.2188], ["Ga", 0.6667, 0.3333, 0.2188], ["Ga", 0.8333, 0.6667, 0.2188], ["Ga", 0.8333, 0.1667, 0.2188], ["N", 0.1667, 0.6667, 0.2322], ["N", 0.3333, 1.0, 0.2322], ["N", 0.1667, 0.1667, 0.2322], ["N", 0.3333, 0.5, 0.2322], ["N", 0.5, 0.8333, 0.2322], ["N", 0.5, 0.3333, 0.2322], ["N", 0.6667, 0.6667, 0.2322], ["N", 0.8333, 1.0, 0.2322], ["N", 0.6667, 0.1667, 0.2322], ["N", 0.8333, 0.5, 0.2322], ["N", 0.0, 0.8333, 0.2322], ["N", 1.0, 0.3333, 0.2322], ["H", 0.3333, 1.0, 0.2537], ["H", 0.1667, 0.1667, 0.2537], ["H", 0.3333, 0.5, 0.2537], ["H", 0.5, 0.8333, 0.2537], ["H", 0.6667, 0.6667, 0.2537], ["H", 0.6667, 0.1667, 0.2537], ["H", 0.8333, 0.5, 0.2537], ["H", 0.0, 0.8333, 0.2537], ["H", 1.0, 0.3333, 0.2537], ["Si", 0.8667, 0.5216, 0.9501], ["Si", 0.4071, 0.2242, 0.7416], ["N", 0.7372, 0.3892, 0.7707], ["O", 0.0494, 0.4961, 0.6261], ["O", 0.6755, 0.8675, 0.6822], ["O", 0.0249, 0.8703, 0.7534], ["Al", 0.1328, 0.2994, 0.697], ["Si", 0.6057, 0.2666, 0.6962], ["O", 0.9735, 0.3386, 0.8045], ["O", 0.089, 0.3578, 0.8541], ["O", 0.256, 0.9507, 0.7842], ["O", 0.6111, 0.2702, 0.8183], ["O", 0.5022, 0.9221, 0.723], ["O", 0.8339, 0.6733, 0.6263], ["Si", 0.4779, 0.5249, 0.8296], ["O", 0.0226, 0.5352, 0.9584], ["Si", 0.6712, 0.1696, 0.6431], ["Si", 0.6251, 0.8243, 0.8933], ["N", 0.7371, 0.3596, 0.9632], ["O", 0.8229, 0.1668, 0.9597], ["O", 0.5396, 0.3348, 0.6744], ["Al", 0.1789, 0.3572, 0.9263], ["Si", 0.8372, 0.4381, 0.7405], ["O", 0.6655, 0.1838, 0.6767], ["N", 0.5149, 0.7548, 0.9659], ["O", 0.2406, 0.118, 0.7442], ["N", 0.615, 0.576, 0.8069], ["O", 0.1484, 0.8942, 0.9647], ["O", 0.3316, 0.7925, 0.9369], ["O", 0.8652, 0.6725, 0.8774], ["O", 0.7519, 0.0846, 0.7422], ["N", 0.5769, 0.5632, 0.8601], ["O", 0.378, 0.8604, 0.8296], ["N", 0.6219, 0.2737, 0.6266], ["Al", 0.1096, 0.0906, 0.9052], ["O", 0.7912, 0.9177, 0.8834], ["Al", 0.8766, 0.9833, 0.6966], ["O", 0.3624, 0.9484, 0.6788], ["O", 0.5249, 0.6297, 0.7122], ["O", 0.036, 0.9207, 0.9178], ["Si", 0.1927, 0.9572, 0.7544], ["O", 0.4107, 0.8117, 0.7738], ["Si", 0.4225, 0.3205, 0.9411], ["O", 0.0865, 0.2532, 0.6277], ["Si", 0.0473, 0.3796, 0.7735], ["O", 0.0204, 0.1818, 0.9162], ["O", 0.7405, 0.3827, 0.7123], ["O", 0.5615, 0.4917, 0.6281], ["Si", 0.4121, 0.4986, 0.7313], ["O", 0.6043, 0.9162, 0.9182], ["O", 0.2658, 0.6379, 0.8648], ["N", 0.8762, 0.6797, 0.9583], ["O", 0.2693, 0.8418, 0.6265], ["N", 0.5613, 0.9881, 0.6357], ["Si", 0.6724, 0.7245, 0.698], ["O", 0.9168, 0.6096, 0.7348], ["O", 0.0794, 0.6891, 0.9128], ["Al", 0.39, 0.9256, 0.7959], ["Al", 0.2189, 0.2862, 0.8576], ["Al", 0.7645, 0.6619, 0.8472], ["O", 0.7688, 0.6655, 0.765], ["O", 0.533, 0.8152, 0.8662], ["Al", 0.0046, 0.3465, 0.6443], ["N", 0.5435, 0.6543, 0.9108], ["N", 0.4164, 0.6372, 0.8202], ["Si", 0.7358, 0.3646, 0.84], ["Si", 0.6024, 0.2368, 0.7845], ["O", 0.0423, 0.3607, 0.6784], ["Si", 0.692, 0.6522, 0.6392], ["Al", 0.6273, 0.6905, 0.7781], ["Si", 0.5894, 0.8492, 0.6515], ["O", 0.4173, 0.2054, 0.9624], ["O", 0.8963, 0.0992, 0.8367], ["Al", 0.3547, 0.6404, 0.7841], ["O", 0.3434, 0.3644, 0.8312], ["Si", 0.4952, 0.8804, 0.9445], ["O", 0.8269, 0.2085, 0.6307], ["Al", 0.5892, 0.9442, 0.7562], ["Si", 0.6635, 0.3538, 0.9038], ["Si", 0.3805, 0.8804, 0.6509], ["Si", 0.9147, 0.984, 0.8567], ["Si", 0.1232, 0.5017, 0.873], ["O", 0.931, 0.0293, 0.6621], ["N", 0.6481, 0.7742, 0.6288], ["O", 0.4461, 0.5752, 0.7623], ["O", 0.0344, 0.2292, 0.7646], ["Si", 0.4643, 0.6106, 0.9438], ["N", 0.8275, 0.8113, 0.7147], ["O", 0.3617, 0.2382, 0.6277], ["N", 0.5309, 0.3827, 0.9114], ["N", 0.5505, 0.0353, 0.9616], ["Si", 0.4959, 0.5023, 0.891], ["O", 0.1071, 0.2909, 0.9627], ["Al", 0.1802, 0.6269, 0.9312], ["O", 0.2895, 0.5397, 0.9413], ["O", 0.4612, 0.3827, 0.7315], ["Si", 0.4001, 0.9749, 0.7131], ["O", 0.6746, 0.3647, 0.8705], ["O", 0.1842, 0.5251, 0.7761], ["O", 0.5638, 0.0721, 0.782], ["O", 0.807, 0.5258, 0.8269], ["O", 0.6645, 0.8516, 0.7695], ["O", 0.1884, 0.2078, 0.6747], ["O", 0.2575, 0.4245, 0.7194], ["O", 0.6639, 0.2164, 0.9164], ["Si", 0.0046, 0.8549, 0.9488], ["Si", 0.9402, 0.2599, 0.8341], ["Si", 0.5148, 0.3271, 0.641], ["O", 0.4204, 0.7576, 0.6575], ["Si", 0.6869, 0.1922, 0.9498], ["N", 0.0919, 0.0986, 0.8671], ["O", 0.9542, 0.9739, 0.9632], ["O", 0.9735, 0.1483, 0.7138], ["O", 0.9949, 0.5311, 0.8681], ["N", 0.9444, 0.3684, 0.7444], ["Si", 0.4015, 0.7427, 0.8444], ["Al", 0.9591, 0.1338, 0.95], ["Al", 0.7336, 0.5271, 0.7918], ["O", 0.8643, 0.8429, 0.8384], ["O", 0.3198, 0.4079, 0.8865], ["O", 0.2513, 0.8993, 0.7292], ["O", 0.2616, 0.2416, 0.9268], ["O", 0.8296, 0.4864, 0.9148], ["N", 0.4754, 0.1552, 0.7179], ["N", 0.4704, 0.4739, 0.9592], ["Si", 0.0866, 0.1247, 0.6488], ["O", 0.6838, 0.6343, 0.6725], ["O", 0.0994, 0.0213, 0.6261], ["Si", 0.9537, 0.6141, 0.8912], ["Si", 0.8884, 0.7408, 0.7402], ["Si", 0.9108, 0.196, 0.7411], ["O", 0.1169, 0.4651, 0.9065], ["O", 0.8194, 0.2833, 0.8464], ["O", 0.4632, 0.2346, 0.7734]]}, "structure_after_r2scan": {"lattice_angstrom": [[9.567, 5.524, 0.0], [-9.567, 5.524, 0.0], [0.0, 0.0, 47.488]], "sites_fractional": [["Ga", 0.0014, 0.496, 0.5906], ["Ga", 0.1763, 0.8341, 0.5922], ["Ga", 0.007, 0.9948, 0.5927], ["Ga", 0.154, 0.3154, 0.5924], ["Ga", 0.3292, 0.6603, 0.5866], ["Ga", 0.3349, 0.1687, 0.5907], ["Ga", 0.5037, 0.4937, 0.5888], ["Ga", 0.6669, 0.823, 0.5908], ["Ga", 0.5044, 0.9944, 0.5921], ["Ga", 0.6643, 0.3241, 0.5896], ["Ga", 0.8379, 0.6622, 0.5891], ["Ga", 0.8352, 0.1655, 0.5914], ["N", 0.1672, 0.6654, 0.5765], ["N", 0.3413, 0.003, 0.5784], ["N", 0.1671, 0.1621, 0.5765], ["N", 0.3291, 0.4903, 0.5805], ["N", 0.499, 0.8267, 0.5776], ["N", 0.502, 0.3308, 0.5752], ["N", 0.6679, 0.6608, 0.5755], ["N", 0.8354, 0.9955, 0.5798], ["N", 0.6677, 0.1572, 0.5767], ["N", 0.833, 0.4925, 0.5772], ["N", 0.0076, 0.83, 0.5779], ["N", 0.9986, 0.3272, 0.5763], ["Ga", 0.1653, 0.6669, 0.5356], ["Ga", 0.3348, 0.0011, 0.5369], ["Ga", 0.1667, 0.1662, 0.5363], ["Ga", 0.332, 0.497, 0.5363], ["Ga", 0.5009, 0.8341, 0.5359], ["Ga", 0.5002, 0.3324, 0.5353], ["Ga", 0.6672, 0.6662, 0.5354], ["Ga", 0.8346, 0.0004, 0.5373], ["Ga", 0.6669, 0.1653, 0.5361], ["Ga", 0.833, 0.4987, 0.5362], ["Ga", 0.0018, 0.8338, 0.5367], ["Ga", 0.9995, 0.3323, 0.5361], ["N", 0.0, 0.5, 0.5227], ["N", 0.1667, 0.8333, 0.5227], ["N", 0.0, 0.0, 0.5227], ["N", 0.1667, 0.3333, 0.5227], ["N", 0.3333, 0.6667, 0.5227], ["N", 0.3333, 0.1667, 0.5227], ["N", 0.5, 0.5, 0.5227], ["N", 0.6667, 0.8333, 0.5227], ["N", 0.5, 0.0, 0.5227], ["N", 0.6667, 0.3333, 0.5227], ["N", 0.8333, 0.6667, 0.5227], ["N", 0.8333, 0.1667, 0.5227], ["Ga", 0.0, 0.5, 0.4815], ["Ga", 0.1667, 0.8333, 0.4815], ["Ga", 0.0, 0.0, 0.4815], ["Ga", 0.1667, 0.3333, 0.4815], ["Ga", 0.3333, 0.6667, 0.4815], ["Ga", 0.3333, 0.1667, 0.4815], ["Ga", 0.5, 0.5, 0.4815], ["Ga", 0.6667, 0.8333, 0.4815], ["Ga", 0.5, 0.0, 0.4815], ["Ga", 0.6667, 0.3333, 0.4815], ["Ga", 0.8333, 0.6667, 0.4815], ["Ga", 0.8333, 0.1667, 0.4815], ["N", 0.1667, 0.6667, 0.468], ["N", 0.3333, 1.0, 0.468], ["N", 0.1667, 0.1667, 0.468], ["N", 0.3333, 0.5, 0.468], ["N", 0.5, 0.8333, 0.468], ["N", 0.5, 0.3333, 0.468], ["N", 0.6667, 0.6667, 0.468], ["N", 0.8333, 1.0, 0.468], ["N", 0.6667, 0.1667, 0.468], ["N", 0.8333, 0.5, 0.468], ["N", 0.0, 0.8333, 0.468], ["N", 1.0, 0.3333, 0.468], ["Ga", 0.1667, 0.6667, 0.4268], ["Ga", 0.3333, 1.0, 0.4268], ["Ga", 0.1667, 0.1667, 0.4268], ["Ga", 0.3333, 0.5, 0.4268], ["Ga", 0.5, 0.8333, 0.4268], ["Ga", 0.5, 0.3333, 0.4268], ["Ga", 0.6667, 0.6667, 0.4268], ["Ga", 0.8333, 1.0, 0.4268], ["Ga", 0.6667, 0.1667, 0.4268], ["Ga", 0.8333, 0.5, 0.4268], ["Ga", 0.0, 0.8333, 0.4268], ["Ga", 1.0, 0.3333, 0.4268], ["N", 0.0, 0.5, 0.4133], ["N", 0.1667, 0.8333, 0.4133], ["N", 0.0, 0.0, 0.4133], ["N", 0.1667, 0.3333, 0.4133], ["N", 0.3333, 0.6667, 0.4133], ["N", 0.3333, 0.1667, 0.4133], ["N", 0.5, 0.5, 0.4133], ["N", 0.6667, 0.8333, 0.4133], ["N", 0.5, 0.0, 0.4133], ["N", 0.6667, 0.3333, 0.4133], ["N", 0.8333, 0.6667, 0.4133], ["N", 0.8333, 0.1667, 0.4133], ["Ga", 0.0, 0.5, 0.3721], ["Ga", 0.1667, 0.8333, 0.3721], ["Ga", 0.0, 0.0, 0.3721], ["Ga", 0.1667, 0.3333, 0.3721], ["Ga", 0.3333, 0.6667, 0.3721], ["Ga", 0.3333, 0.1667, 0.3721], ["Ga", 0.5, 0.5, 0.3721], ["Ga", 0.6667, 0.8333, 0.3721], ["Ga", 0.5, 0.0, 0.3721], ["Ga", 0.6667, 0.3333, 0.3721], ["Ga", 0.8333, 0.6667, 0.3721], ["Ga", 0.8333, 0.1667, 0.3721], ["N", 0.1667, 0.6667, 0.3586], ["N", 0.3333, 1.0, 0.3586], ["N", 0.1667, 0.1667, 0.3586], ["N", 0.3333, 0.5, 0.3586], ["N", 0.5, 0.8333, 0.3586], ["N", 0.5, 0.3333, 0.3586], ["N", 0.6667, 0.6667, 0.3586], ["N", 0.8333, 1.0, 0.3586], ["N", 0.6667, 0.1667, 0.3586], ["N", 0.8333, 0.5, 0.3586], ["N", 0.0, 0.8333, 0.3586], ["N", 1.0, 0.3333, 0.3586], ["H", 0.3333, 1.0, 0.3371], ["H", 0.1667, 0.1667, 0.3371], ["H", 0.3333, 0.5, 0.3371], ["H", 0.5, 0.8333, 0.3371], ["H", 0.6667, 0.6667, 0.3371], ["H", 0.6667, 0.1667, 0.3371], ["H", 0.8333, 0.5, 0.3371], ["H", 0.0, 0.8333, 0.3371], ["H", 1.0, 0.3333, 0.3371], ["Ga", 0.0037, 0.5062, 0.9994], ["Ga", 0.1631, 0.8414, 0.9997], ["Ga", 0.9937, 0.9981, 0.0023], ["Ga", 0.1609, 0.3333, 0.9987], ["Ga", 0.3489, 0.6786, 0.9996], ["Ga", 0.3382, 0.169, 0.999], ["Ga", 0.4914, 0.4925, 0.9985], ["Ga", 0.6457, 0.8255, 0.9988], ["Ga", 0.5002, 0.0082, 0.0009], ["Ga", 0.6707, 0.3429, 0.0014], ["Ga", 0.8322, 0.6709, 0.999], ["Ga", 0.8259, 0.1709, 0.0019], ["N", 0.1735, 0.6742, 0.0107], ["N", 0.3314, 0.0027, 0.0137], ["N", 0.1665, 0.1676, 0.0123], ["N", 0.3272, 0.501, 0.0128], ["N", 0.4991, 0.8444, 0.0165], ["N", 0.5016, 0.3369, 0.0144], ["N", 0.6603, 0.6655, 0.0116], ["N", 0.8223, 0.9988, 0.0124], ["N", 0.6652, 0.174, 0.0151], ["N", 0.84, 0.5101, 0.0141], ["N", 0.9937, 0.834, 0.0152], ["N", 0.9961, 0.3369, 0.0134], ["Ga", 0.1684, 0.6682, 0.0535], ["Ga", 0.3333, 0.0005, 0.0545], ["Ga", 0.1678, 0.1673, 0.054], ["Ga", 0.3325, 0.5001, 0.0541], ["Ga", 0.5001, 0.8349, 0.0559], ["Ga", 0.5003, 0.3341, 0.0548], ["Ga", 0.666, 0.6663, 0.0536], ["Ga", 0.8306, 0.999, 0.0543], ["Ga", 0.666, 0.1673, 0.0554], ["Ga", 0.8345, 0.5017, 0.0547], ["Ga", 0.9988, 0.8325, 0.0553], ["Ga", 0.9999, 0.3344, 0.0546], ["N", 0.0, 0.5, 0.0682], ["N", 0.1667, 0.8333, 0.0682], ["N", 0.0, 0.0, 0.0682], ["N", 0.1667, 0.3333, 0.0682], ["N", 0.3333, 0.6667, 0.0682], ["N", 0.3333, 0.1667, 0.0682], ["N", 0.5, 0.5, 0.0682], ["N", 0.6667, 0.8333, 0.0682], ["N", 0.5, 0.0, 0.0682], ["N", 0.6667, 0.3333, 0.0682], ["N", 0.8333, 0.6667, 0.0682], ["N", 0.8333, 0.1667, 0.0682], ["Ga", 0.0, 0.5, 0.1094], ["Ga", 0.1667, 0.8333, 0.1094], ["Ga", 0.0, 0.0, 0.1094], ["Ga", 0.1667, 0.3333, 0.1094], ["Ga", 0.3333, 0.6667, 0.1094], ["Ga", 0.3333, 0.1667, 0.1094], ["Ga", 0.5, 0.5, 0.1094], ["Ga", 0.6667, 0.8333, 0.1094], ["Ga", 0.5, 0.0, 0.1094], ["Ga", 0.6667, 0.3333, 0.1094], ["Ga", 0.8333, 0.6667, 0.1094], ["Ga", 0.8333, 0.1667, 0.1094], ["N", 0.1667, 0.6667, 0.1229], ["N", 0.3333, 1.0, 0.1229], ["N", 0.1667, 0.1667, 0.1229], ["N", 0.3333, 0.5, 0.1229], ["N", 0.5, 0.8333, 0.1229], ["N", 0.5, 0.3333, 0.1229], ["N", 0.6667, 0.6667, 0.1229], ["N", 0.8333, 1.0, 0.1229], ["N", 0.6667, 0.1667, 0.1229], ["N", 0.8333, 0.5, 0.1229], ["N", 0.0, 0.8333, 0.1229], ["N", 1.0, 0.3333, 0.1229], ["Ga", 0.1667, 0.6667, 0.1641], ["Ga", 0.3333, 1.0, 0.1641], ["Ga", 0.1667, 0.1667, 0.1641], ["Ga", 0.3333, 0.5, 0.1641], ["Ga", 0.5, 0.8333, 0.1641], ["Ga", 0.5, 0.3333, 0.1641], ["Ga", 0.6667, 0.6667, 0.1641], ["Ga", 0.8333, 1.0, 0.1641], ["Ga", 0.6667, 0.1667, 0.1641], ["Ga", 0.8333, 0.5, 0.1641], ["Ga", 0.0, 0.8333, 0.1641], ["Ga", 1.0, 0.3333, 0.1641], ["N", 0.0, 0.5, 0.1776], ["N", 0.1667, 0.8333, 0.1776], ["N", 0.0, 0.0, 0.1776], ["N", 0.1667, 0.3333, 0.1776], ["N", 0.3333, 0.6667, 0.1776], ["N", 0.3333, 0.1667, 0.1776], ["N", 0.5, 0.5, 0.1776], ["N", 0.6667, 0.8333, 0.1776], ["N", 0.5, 0.0, 0.1776], ["N", 0.6667, 0.3333, 0.1776], ["N", 0.8333, 0.6667, 0.1776], ["N", 0.8333, 0.1667, 0.1776], ["Ga", 0.0, 0.5, 0.2188], ["Ga", 0.1667, 0.8333, 0.2188], ["Ga", 0.0, 0.0, 0.2188], ["Ga", 0.1667, 0.3333, 0.2188], ["Ga", 0.3333, 0.6667, 0.2188], ["Ga", 0.3333, 0.1667, 0.2188], ["Ga", 0.5, 0.5, 0.2188], ["Ga", 0.6667, 0.8333, 0.2188], ["Ga", 0.5, 0.0, 0.2188], ["Ga", 0.6667, 0.3333, 0.2188], ["Ga", 0.8333, 0.6667, 0.2188], ["Ga", 0.8333, 0.1667, 0.2188], ["N", 0.1667, 0.6667, 0.2322], ["N", 0.3333, 1.0, 0.2322], ["N", 0.1667, 0.1667, 0.2322], ["N", 0.3333, 0.5, 0.2322], ["N", 0.5, 0.8333, 0.2322], ["N", 0.5, 0.3333, 0.2322], ["N", 0.6667, 0.6667, 0.2322], ["N", 0.8333, 1.0, 0.2322], ["N", 0.6667, 0.1667, 0.2322], ["N", 0.8333, 0.5, 0.2322], ["N", 0.0, 0.8333, 0.2322], ["N", 1.0, 0.3333, 0.2322], ["H", 0.3333, 1.0, 0.2537], ["H", 0.1667, 0.1667, 0.2537], ["H", 0.3333, 0.5, 0.2537], ["H", 0.5, 0.8333, 0.2537], ["H", 0.6667, 0.6667, 0.2537], ["H", 0.6667, 0.1667, 0.2537], ["H", 0.8333, 0.5, 0.2537], ["H", 0.0, 0.8333, 0.2537], ["H", 1.0, 0.3333, 0.2537], ["Si", 0.8513, 0.5138, 0.9494], ["Si", 0.3844, 0.21, 0.7429], ["N", 0.7141, 0.377, 0.7711], ["O", 0.0347, 0.4916, 0.6268], ["O", 0.6438, 0.8494, 0.6823], ["O", 0.0042, 0.8528, 0.7554], ["Al", 0.1309, 0.3039, 0.6965], ["Si", 0.5824, 0.2548, 0.6966], ["O", 0.9278, 0.3236, 0.807], ["O", 0.0649, 0.3457, 0.8543], ["O", 0.2365, 0.9357, 0.7847], ["O", 0.5929, 0.2417, 0.8186], ["O", 0.4844, 0.9146, 0.7233], ["O", 0.8223, 0.6669, 0.6268], ["Si", 0.4555, 0.5137, 0.83], ["O", 0.0074, 0.5279, 0.9582], ["Si", 0.6551, 0.1619, 0.6438], ["Si", 0.6039, 0.8112, 0.8936], ["N", 0.7236, 0.3525, 0.9631], ["O", 0.8076, 0.1588, 0.9598], ["O", 0.5193, 0.3255, 0.6747], ["Al", 0.1633, 0.3486, 0.9246], ["Si", 0.8138, 0.4248, 0.7409], ["O", 0.6419, 0.1719, 0.6772], ["N", 0.4951, 0.7448, 0.9664], ["O", 0.2184, 0.1036, 0.7457], ["N", 0.5964, 0.5672, 0.808], ["O", 0.1342, 0.8869, 0.9646], ["O", 0.3112, 0.7825, 0.9377], ["O", 0.8406, 0.6596, 0.8769], ["O", 0.7662, 0.0507, 0.7308], ["N", 0.5518, 0.5506, 0.8607], ["O", 0.3614, 0.8519, 0.8299], ["N", 0.6113, 0.2704, 0.6272], ["Al", 0.0906, 0.0799, 0.9048], ["O", 0.7701, 0.904, 0.884], ["Al", 0.8572, 0.9955, 0.7043], ["O", 0.3463, 0.9358, 0.6792], ["O", 0.5212, 0.62, 0.7141], ["O", 0.0196, 0.911, 0.9176], ["Si", 0.1713, 0.9426, 0.7551], ["O", 0.3842, 0.7925, 0.7738], ["Si", 0.4015, 0.3087, 0.9414], ["O", 0.0637, 0.2447, 0.6279], ["Si", 0.0094, 0.3598, 0.7769], ["O", 0.0033, 0.1735, 0.9158], ["O", 0.7176, 0.3698, 0.7127], ["O", 0.55, 0.4865, 0.6286], ["Si", 0.4, 0.4931, 0.7321], ["O", 0.5838, 0.9043, 0.9183], ["O", 0.2448, 0.6272, 0.865], ["N", 0.8626, 0.6724, 0.9584], ["O", 0.2495, 0.8408, 0.6272], ["N", 0.545, 0.9806, 0.6357], ["Si", 0.6623, 0.7219, 0.6982], ["O", 0.8931, 0.5961, 0.7354], ["O", 0.056, 0.6769, 0.9127], ["Al", 0.3702, 0.9113, 0.7959], ["Al", 0.1941, 0.2733, 0.8576], ["Al", 0.7375, 0.6476, 0.8467], ["O", 0.7463, 0.6541, 0.7656], ["O", 0.5109, 0.8026, 0.8667], ["Al", 0.988, 0.3419, 0.6452], ["N", 0.523, 0.6428, 0.9113], ["N", 0.3947, 0.626, 0.8206], ["Si", 0.7099, 0.3451, 0.8409], ["Si", 0.5842, 0.2215, 0.7844], ["O", 0.0263, 0.3541, 0.6793], ["Si", 0.6816, 0.6475, 0.6399], ["Al", 0.6078, 0.6829, 0.7792], ["Si", 0.5701, 0.8369, 0.6515], ["O", 0.403, 0.1972, 0.9627], ["O", 0.8683, 0.0849, 0.8378], ["Al", 0.3249, 0.6201, 0.785], ["O", 0.3205, 0.3538, 0.8318], ["Si", 0.4759, 0.8711, 0.9445], ["O", 0.8113, 0.2026, 0.6313], ["Al", 0.5569, 0.9182, 0.7563], ["Si", 0.6405, 0.3425, 0.9038], ["Si", 0.3629, 0.8721, 0.6505], ["Si", 0.8919, 0.9704, 0.8569], ["Si", 0.1011, 0.4916, 0.8727], ["O", 0.908, 0.0363, 0.6681], ["N", 0.6357, 0.7677, 0.6288], ["O", 0.4261, 0.5667, 0.7634], ["O", 0.9998, 0.2094, 0.7696], ["Si", 0.4434, 0.5999, 0.944], ["N", 0.8136, 0.8091, 0.7158], ["O", 0.3497, 0.2309, 0.627], ["N", 0.5098, 0.373, 0.9121], ["N", 0.5358, 0.0268, 0.9618], ["Si", 0.4727, 0.4899, 0.8914], ["O", 0.0922, 0.2831, 0.9626], ["Al", 0.1608, 0.617, 0.9307], ["O", 0.2697, 0.53, 0.9408], ["O", 0.437, 0.3689, 0.7337], ["Si", 0.3791, 0.9642, 0.7133], ["O", 0.6422, 0.3492, 0.8705], ["O", 0.1518, 0.5013, 0.7798], ["O", 0.5491, 0.0569, 0.7795], ["O", 0.7789, 0.5043, 0.8272], ["O", 0.6479, 0.846, 0.7705], ["O", 0.1795, 0.2105, 0.6731], ["O", 0.2507, 0.4338, 0.7185], ["O", 0.644, 0.2069, 0.9166], ["Si", 0.9905, 0.8469, 0.9485], ["Si", 0.9094, 0.2447, 0.8364], ["Si", 0.5008, 0.321, 0.6412], ["O", 0.3983, 0.7447, 0.6546], ["Si", 0.6707, 0.184, 0.9497], ["N", 0.0692, 0.0864, 0.867], ["O", 0.9415, 0.9674, 0.9632], ["O", 0.0057, 0.1612, 0.7174], ["O", 0.9746, 0.523, 0.8675], ["N", 0.9149, 0.347, 0.746], ["Si", 0.3811, 0.7316, 0.8447], ["Al", 0.9451, 0.1274, 0.9498], ["Al", 0.7116, 0.5152, 0.7922], ["O", 0.8398, 0.8298, 0.8384], ["O", 0.2934, 0.3947, 0.8879], ["O", 0.2302, 0.8871, 0.7294], ["O", 0.2414, 0.2269, 0.9272], ["O", 0.8085, 0.4759, 0.9143], ["N", 0.4522, 0.1436, 0.7183], ["N", 0.4471, 0.462, 0.9597], ["Si", 0.0566, 0.1167, 0.6514], ["O", 0.6738, 0.6297, 0.673], ["O", 0.0611, 0.0078, 0.6291], ["Si", 0.9316, 0.6042, 0.8905], ["Si", 0.8667, 0.7299, 0.7408], ["Si", 0.9102, 0.1884, 0.7405], ["O", 0.0944, 0.4551, 0.9063], ["O", 0.7939, 0.2681, 0.8515], ["O", 0.4418, 0.216, 0.7746]]}, "definitions": "The barrier for holes is the channel's valence edge less the insulator's, and that for electrons is the insulator's conduction edge less the channel's. By our own rule, the glass's valence edge passes over one filled level for every 20 anions, which in oxides usually puts it 0.2 to 0.7 eV under the highest, and with nitrogen can put it further. Its conduction edge passes over up to as many empty levels that are spread over fewer than ten atoms.", "run_times": ["r²SCAN and HSE06 on the channel's crystal (4 atoms): 11 s on 16 vCPUs (Intel Xeon).", "melt, quench and vibrations of the glass with PET-MAD, 6 runs (118 atoms): 1,729 to 2,228 s each on 4 vCPUs (AMD EPYC).", "r²SCAN relaxation of the glass in the DFT code, 6 runs (118 atoms): 76 to 259 s each on 16 vCPUs (AMD EPYC, Intel Xeon).", "levels of the glass in the DFT code, once with HSE06 and twice with dielectric-dependent PBE0, 6 runs (118 atoms): 146 to 494 s each on 16 vCPUs (AMD EPYC, Intel Xeon).", "melt and quench of the insulator on the channel with PET-MAD, 10 runs (302 atoms): 1,035 to 1,381 s each on 16 vCPUs (AMD EPYC, Intel Xeon).", "r²SCAN relaxation of the stack in the DFT code, 10 runs (392 atoms): 375 to 962 s each on 16 vCPUs (AMD EPYC, Intel Xeon)."]}